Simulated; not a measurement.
{"formula": "CdS", "space_group": "P6_3mc", "property": "point defect", "of": {"defect": "P on S's site"}, "method": {"name": "r²SCAN+rVV10 supercell at one k-point, searched from several starting structures in PBEsol, corrected for its size, and set against HSE06's band edges, with the energies of the states that are stable or nearly so from a larger supercell of 96 atoms", "program": "VASP 6.6.1, with our DFT code for the band edges and the permittivity, and pydefect 0.10.1 for the correction", "known_error": "Twenty-four acceptors' levels were 0.26 eV from measured ones on average, and mostly too deep; formation energies were 0.5 eV off for Schottky and Frenkel pairs, nearly all in halides, and a like calculation of neutral oxygen vacancies was 0.8 eV off; those tests had no larger supercell, with which 21 acceptors' error fell from 0.22 to 0.16 eV."}, "notes": ["Charges from +3 to −1 were calculated, in a supercell of 48 atoms whose images lie 10.7 Å apart. There, at one mean-value k-point, away from Γ, VASP relaxed 26 defect structures with PBEsol, and then, with r²SCAN+rVV10, the best at each charge that the defect held. A relaxation stops, often at its first step in the second functional, once it is predicted to gain under 4 meV more in the first or 8 meV in the second, and that gain is counted. One that runs out of steps may have up to 50 meV left. The size correction (after Kumagai and Oba) uses a static permittivity of 8.5 to 9.1 by axis.", "The remaining notes are on the crystal's structure and ground state.", "The gap in r²SCAN+rVV10 is typically 20 to 30% too narrow, by our tests."], "structure": {"cell": {"a": 4.145, "c": 6.733}, "sites": [["Cd", "2b", "1/3", "2/3", 0], ["S", "2b", "1/3", "2/3", 0.377]], "relaxed_in": "r²SCAN+rVV10", "starting_structure": "a measured one from the Crystallography Open Database"}, "values": {"host_band_gap_eV": 2.23, "stable_charges": [3, 0, -1], "further_charges_may_be_stable": true, "transition_levels": [{"charges": "+3/0", "above_valence_band_eV": 0.34, "below_conduction_band_eV": 1.89}, {"charges": "0/-1", "above_valence_band_eV": 0.86, "below_conduction_band_eV": 1.37}], "formation_energy_with_fermi_level_at_valence_band_top_eV": {"+3": 0.38, "+2": 0.8, "+1": 1.1, "0": 1.41, "-1": 2.27}, "formation_energy_with_fermi_level_in_mid_gap_eV": 1.16, "growth_for_these_energies": {"favours_the_defect": "most", "chemical_potentials_from_elements_at_0_K_eV": {"P": -0.24, "S": -1.53}, "in_equilibrium_with": ["solid CdP₂ from the Materials Project", "solid Cd₃P₂ from the Materials Project"]}, "unpaired_electrons": {"+3": 0, "0": 1, "-1": 0}, "capture_of_a_carrier": {"charge_before": 0, "captures": "electron", "zero_phonon_line_eV": 1.37, "relaxation_energy_eV": 0.23, "mean_phonon_energy_meV": 26, "huang_rhys_factor": 8.9, "classical_barrier_to_nonradiative_capture_eV": 1.4, "emission_peak_if_radiative_eV": 1.14, "emission_width_at_300_K_eV": 0.27}}, "measured": ["Measured on CdS (P63mc): defect level above the valence band 120 meV (for P, acceptor, shallower of two levels).", "Measured on CdS (P63mc): defect level above the valence band 600 meV, or 0.6 eV (for P, acceptor, deeper of two listed levels).", "Measured on CdS (P63mc): defect level above the valence band 600 meV, or 0.6 eV (for P, acceptor).", "Measured on CdS (P63mc): defect level above the valence band 0.13 eV (for P, acceptor, activation energy, P-ion-implanted n-type CdS, residual damage).", "Measured on CdS (P63mc): defect level above the valence band 120 meV, or 0.12 eV (for P, acceptor, shallower of two listed levels)."], "ground_state": {"method": "r²SCAN+rVV10", "program": "our DFT code", "energy_above_hull_meV_per_atom": 0, "magnetic_order": "none"}, "notes_on_the_results": {"notes": ["Aligned by the mean electrostatic potential, HSE06's valence-band top lies 0.37 eV below r²SCAN+rVV10's, and its conduction-band bottom 0.26 eV above r²SCAN+rVV10's, whose gap is 1.60 eV with the supercell's settings. Unless it is said below, a deep level stays put while those edges move, so its depth changes by that edge's shift.", "With r²SCAN+rVV10, VASP also relaxed the states that are stable or nearly so in a larger supercell, of 96 atoms whose images lie 13.5 Å apart, and corrected them likewise. That changed their energies by +0.12 eV at +3, +0.04 eV at +2, +0.09 eV at +1, +0.02 eV at 0, +0.07 eV at 0 with the hole trapped and −0.01 eV at −1. The results include those changes, while the structures, the relaxation that follows a capture and any other state's energy are the first cell's. Counting from the valence-band top, the first cell alone gave (+3/0) unsettled at 0.36 eV; (0/−1) at 0.93 eV.", "The level (+3/0) takes more than one electron at once, but there the charge +2 lies 0.07 eV higher and +1 lies 0.03 eV higher, so near that a negative U isn't shown.", "At a charge of −1, it has 4 Cd at 2.46 Å, where S had 4 Cd at 2.53 Å. At a charge of 0, with one unpaired electron and 39% of the atoms' spin on one P, it has 4 Cd at 2.48 to 2.55 Å, where S had 4 Cd at 2.53 Å. At a charge of +3, it has 2 S at 2.18 Å and 1 Cd at 2.49 Å, where S had 4 Cd at 2.53 Å, and lies 2.2 Å off the site, and one Cd atom has moved 1.0 Å away from the defect's site.", "At a charge of +1 it or the atoms near it can rearrange, but the best such structure that was found misses being stable by 0.03 eV where it comes nearest: it has 1 S at 2.21 Å and 3 Cd at 2.47 to 2.52 Å, where S had 4 Cd at 2.53 Å, and lies 0.9 Å off the site, and one S atom has moved 1.1 Å towards the defect's site.", "At a charge of 0 the defect can capture an electron from the conduction-band bottom, which frees 1.37 eV. The atoms then move, by 2.5 amu^½ Å in mass-weighted distance, and give 0.23 eV to phonons, so the emission peaks at 1.14 eV. Of that relaxation, 0.11 eV is the correction for the cell's size, mostly for the ions' polarisation beyond it. The motion and its forces are only those within the cell. By the forces that set off that motion, the phonons' mean energy is 26 meV, and so the Huang–Rhys factor is 8.9. That makes the band 0.18 eV wide at half its height in the cold, and 0.27 eV at 300 K. The two states' parabolas cross 1.4 eV up, which is the classical barrier to capture without light. Any error in HSE06's gap passes into these energies. Stiff modes rule the phonons' mean energy, so the Huang–Rhys factor is a lower bound. In our tests in GaN, this method's emission peaks were 0.15 to 0.9 eV too low.", "The level (+3/0) lies inside r²SCAN's own valence band, and would leave the gap if it moved with that edge to HSE06's. At a charge of +3 it has moved so far that it is really an interstitial beside a vacancy. Only the nearest neighbours are listed, so longer bonds may be left out."]}, "run_times": {"this_property": ["Our DFT code, r²SCAN single point, 2 runs (4 atoms): 6 s (144 k-points) and 8 s (486 k-points) on 4 vCPUs (AMD EPYC).", "Our DFT code, r²SCAN single point with band energies, 3 runs (4 atoms): from 5 s (144 k-points, bands at 3 k-points) to 6 s (245 k-points, bands at 4 k-points) on 4 vCPUs (AMD EPYC), summing to 17 s.", "Our DFT code, HSE06 single point (4 atoms, 144 k-points): 10 s on 16 vCPUs (AMD EPYC).", "Our DFT code, r²SCAN DFPT Γ-point phonons, permittivity and Born charges with their ground state (4 atoms, 196 k-points, 600-point k-mesh for the density and further k-points of its own for the field's response): 61 s on 4 vCPUs (AMD EPYC).", "pydefect, finite-size charge corrections, 38 runs: 2 to 5 s each on 4 vCPUs, summing to 86 s.", "Its runs, timed or not, include those on the perfect crystal, and any on an element, but not those behind its hull of competing phases."]}}